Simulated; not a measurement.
{"formula": "C24H30N8O6S2", "space_group": "P-1", "property": "band gap", "method": {"name": "HSE06, without phonons or spin–orbit coupling, but for the values that name the coupling", "program": "dft", "known_error": ""}, "notes": ["Coordinates of k are in the reciprocal axes of the conventional cell."], "structure": {"cell": {"a": 6.119, "b": 7.272, "c": 15.337, "alpha": 93.8, "beta": 96.7, "gamma": 98.05}, "sites": [["C", "2i", 0.0295, 0.1276, 0.2495], ["C", "2i", 0.0602, 0.0712, 0.1646], ["C", "2i", 0.1049, 0.9163, 0.9052], ["C", "2i", 0.1662, 0.8042, 0.7353], ["C", "2i", 0.1604, 0.5913, 0.1899], ["C", "2i", 0.2834, 0.4419, 0.016], ["C", "2i", 0.3, 0.8472, 0.8895], ["C", "2i", 0.3308, 0.7901, 0.8042], ["C", "2i", 0.3571, 0.3781, 0.9392], ["C", "2i", 0.3562, 0.6393, 0.1606], ["C", "2i", 0.425, 0.566, 0.0788], ["C", "2i", 0.4466, 0.7448, 0.4096], ["H", "2i", 0.0305, 0.488, 0.1539], ["H", "2i", 0.1553, 0.1184, 0.3042], ["H", "2i", 0.1135, 0.3954, 0.0269], ["H", "2i", 0.1236, 0.6551, 0.2513], ["H", "2i", 0.1931, 0.8653, 0.4502], ["H", "2i", 0.2083, 0.0147, 0.151], ["H", "2i", 0.1875, 0.5379, 0.4122], ["H", "2i", 0.2438, 0.2834, 0.8912], ["H", "2i", 0.253, 0.3249, 0.6092], ["H", "2i", 0.258, 0.0862, 0.5918], ["H", "2i", 0.3985, 1.0145, 0.4105], ["H", "2i", 0.4256, 0.8393, 0.9446], ["H", "2i", 0.4454, 0.4645, 0.4095], ["H", "2i", 0.4806, 0.7352, 0.7911], ["H", "2i", 0.4803, 0.743, 0.2004], ["O", "2i", 0.0741, 0.8389, 0.5686], ["O", "2i", 0.112, 0.5288, 0.6142], ["O", "2i", 0.4406, 0.7614, 0.6212], ["N", "2i", 0.0902, 0.9723, 0.9937], ["N", "2i", 0.3227, 0.8824, 0.4146], ["N", "2i", 0.356, 0.5709, 0.4169], ["N", "2i", 0.3422, 0.2174, 0.6051], ["S", "2i", 0.2007, 0.7282, 0.6265]], "relaxed_in": "r²SCAN+rVV10", "starting_structure": "a measured one from the Crystallography Open Database"}, "values": {"band_gap_eV": 2.39, "gap_type": "direct", "valence_top_at": "zone-boundary point k = (0.5, 0, −0.5)", "conduction_bottom_at": "zone-boundary point k = (0.5, 0, −0.5)", "least_direct_gap_eV": 2.39, "band_gap_with_spin_orbit_eV": 2.39}, "ground_state": {"method": "r²SCAN+rVV10", "program": "dft", "energy_above_hull_meV_per_atom": 192, "band_gap_eV": 1.72, "magnetic_order": "none"}, "notes_on_the_results": {"notes": ["Spin–orbit coupling doesn't change the gap in r²SCAN on this structure, and so is taken not to change HSE06's."]}, "run_times": {"this_property": ["HSE06 single point with band energies (70 atoms, 16 k-points, bands at 4 k-points): 48 s on 32 vCPUs (Intel Xeon).", "r²SCAN single point, 2 runs (70 atoms): 16 s (16 k-points) and 17 s (60 k-points) on 16 vCPUs.", "r²SCAN single point with band energies, 3 runs (70 atoms, 16 k-points): from 26 s (bands at 24 k-points) to 42 s (bands at 30 k-points) on 16 vCPUs (Intel Xeon), summing to 1.7 min.", "r²SCAN+SOC single point with band energies (70 atoms, 16 k-points, with a search for the band edges over many further k-points): 59 s on 16 vCPUs (Intel Xeon).", "Together these used 78 vCPU-minutes.", "Of these, the runs added for a study of the band edges with spin–orbit coupling (methods run: r²SCAN, r²SCAN+SOC) used 52 vCPU-minutes.", "A calculation may also rest on runs that weren't added for it."]}}